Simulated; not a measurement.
{"formula": "Y2PdGe3", "space_group": "Fmmm", "property": "plasma frequency and Fermi velocity", "method": {"name": "r²SCAN", "program": "The DFT code and BoltzTraP2 26.3.1", "known_error": "In our tests on 28 metals, its plasma frequencies missed the measured ones by 13% in the median and were mostly too high, most of all in the magnets Fe and FeSn, at 1.7 and 2.6 times the measured."}, "notes": ["BoltzTraP2 interpolated the bands from 381 irreducible k-points. The sums over the Fermi surface are at 300 K, without spin–orbit coupling. The plasma frequency is Drude's, unscreened. All electrons are taken to have one mean free path λ, which isn't calculated. Correlations that make electrons heavier are left out."], "values": {"plasma_frequency_eV": 3.23, "rms_fermi_velocity_1e5_m_per_s": 4.31, "resistivity_times_mean_free_path_1e-16_ohm_m2": 21.6, "lowest_plasma_frequency_eV": 2.82, "highest_plasma_frequency_eV": 3.57, "resistivity_times_mean_free_path_along_best_axis_1e-16_ohm_m2": 18.1, "resistivity_times_mean_free_path_along_worst_axis_1e-16_ohm_m2": 28.4}, "structure": {"cell": {"a": 8.15, "b": 8.379, "c": 14.51}, "sites": [["Y", "8f", 0.25, 0.25, 0.25], ["Y", "8g", 0.246, 0, 0], ["Pd", "8i", 0, 0, 0.3329], ["Ge", "8i", 0, 0, 0.1673], ["Ge", "16m", 0, 0.2468, 0.4162]], "relaxed_in": "r²SCAN", "starting_structure": "a calculated one from the Alexandria database"}, "ground_state": {"method": "r²SCAN", "program": "dft", "energy_above_hull_meV_per_atom": 2, "magnetic_order": "none"}, "notes_on_the_results": {"notes": ["The plasma frequency is 3.57 eV along b, 3.26 along c and 2.82 along a, with a root mean square of 3.23. On their own k-mesh, these sums have 0.44 states per eV and atom at the Fermi level.", "The resistivity times λ is 18.1 × 10⁻¹⁶ Ω m² along b, 20.8 along c and 28.4 along a, with a harmonic mean of 21.6."]}, "run_times": {"this_property": ["r²SCAN single point with band energies, 5 runs (12 atoms, 192 k-points): from 7 s (bands at 62 k-points) to 33 s (bands at 320 k-points) on 16 vCPUs, summing to 92 s.", "BoltzTraP2, band interpolation and Boltzmann transport, 3 runs (12 atoms, 4 bands): from 3 s (62 irreducible k-points) to 4 s (152 irreducible k-points) on 4 vCPUs (Intel Xeon), summing to 10 s.", "Together these used 25 vCPU-minutes."]}}